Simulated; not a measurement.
{"conductor": "Mo (bcc)", "boundary": "Σ19 (116)[1-10] symmetric tilt boundary", "disorientation_deg": 26.5, "guest": "Ru", "series": ["The resistance that guests add to the Σ19 (116)[1-10] symmetric tilt boundary of Mo (bcc)", "The resistance that Ru adds to conductors' grain boundaries"], "method": "Landauer transmission at zero bias between two semi-infinite perfect crystals, from plane-wave PAW DFT in our DFT code, in r²SCAN, PBEsol and LAK (the meta-GGA of Lebeda, Aschebrock and Kümmel), all on one structure. The junction's potential comes from a slab of 195 atoms, with about 15 Å or more of each crystal, k-points that span 38 Å or more, a Gaussian smearing of 0.1 eV and no search for lower electronic states. Each crystal's potential comes from a bulk run of its own. The plane waves fade out smoothly around 450 eV in r²SCAN, 360 eV in PBEsol and 570 eV in LAK. The conductance per area, G, is averaged over the electrons' energies at 300 K, with the atoms at rest, and is summed over 495 inequivalent k-points in r²SCAN, which the program refined. With G₁ and G₂ the perfect crystals' ballistic conductances, the specific resistance is 1/G − (1/G₁ + 1/G₂)/2, a formula that takes the arriving electrons' directions to be randomised. 1 fΩ m² is 10⁻¹⁵ Ω m². Those sizes and methods are of the cell with 1.63 guests per nm². The clean boundary has the same cutoffs, in its own repeat.", "structure_found_by": "The clean boundary is flat, ordered and at 0 K. 2,052 trials on interatomic potentials, ranked by the learned potential PET-MAD, proposed its forms. r²SCAN relaxed the best in a periodic bicrystal, whose boundaries are about 14 Å apart, and this is the lowest that ended soundly, or the simplest that ties with it. It was then set between two perfect crystals at r²SCAN's lattice, which were held at the offset of that bicrystal's grains, and r²SCAN relaxed the 20 Å between them again, in a slab with about 7 Å or more of each. At 1.63 guests per nm², a learned potential proposed the guest's sites, r²SCAN relaxed 8 of them, and the lowest sound one was taken. Every cell was relaxed as a bicrystal with guests at one of its two boundaries, whose grains could part and slide, and then between perfect crystals as the clean one was. The guests are an ordered array, and not a random one. The dilute guest had no moment over 0.1 μB, so no cell has spin.", "tests": "On 15 ordered grain boundaries in 11 conductors, 25 Å of each crystal in the slab changed the resistance by at most 0.5%. Relaxing a region about 10 Å thicker around each of those boundaries changed its resistance by at most 2%. As a second code, SIESTA with TBtrans repeated 200 of our smaller ordered boundaries in PBEsol, on the same structures and by the same formula. Of those, 95 had a guest, and 183 were drawn at random. It gave no result on 2 more. Our DFT code's whole resistance differed from SIESTA's by a median 1.3%, and by at most 20%. In seven null tests, in which the guest was the host's own atom in a shaken supercell, the resistance came within 1.5% of the clean boundary's, and our margin for a real change is twice that. Without the refined run, what the guests add in the main method moved by a median 0.2% of the clean boundary's resistance, and by at most 3%, in 51 cells of 19 cases. A null test at copper's coherent twin was then 3.6% off, so without that run the margin is 7% at a boundary that reflects under a tenth.", "lab_check": "We found no usable measurement of what a known amount of an impurity adds to a boundary's resistance. On elemental metals' clean boundaries this method missed its lab check, as in earlier studies, since real polycrystals resisted up to several times as much.", "the_dilute_site": {"about": "In r²SCAN, PBEsol and RPBE, on r²SCAN's structures, scaled to each method's lattice, at a fixed length and at 0 K. A negative energy favours the boundary over the guest's lowest site in the bulk. In 20 tests, twice the area moved such an energy by about 0.04 eV on average (3 to 6% of the mean size), and by 0.2 eV at most. The lab check above isn't of these energies.", "sort": "an added atom", "distance_from_the_boundary's_plane_A": 0.54, "segregation_energy_eV": {"r²SCAN": -1.25, "PBEsol": -1.23, "RPBE": -1.2}}, "by_coverage": [{"guests_per_nm2": 1.63, "guests'_spacing_along_their_rows_and_between_those_A": [8.2, 7.5], "doubts": ["Some of these results are doubtful; see the notes after them."], "results": {"r²SCAN": {"specific_resistance_fOhm_m2": 0.935, "conductance_per_fOhm_m2": 0.5727, "perfect_crystal's_ballistic_conductance_per_fOhm_m2": 1.23, "percent_of_channels_reflected": 53.6, "program's_estimate_of_the_k_sum's_error_in_the_conductance_percent": 0.8}, "PBEsol": {"specific_resistance_fOhm_m2": 0.904, "conductance_per_fOhm_m2": 0.5913, "perfect_crystal's_ballistic_conductance_per_fOhm_m2": 1.27, "percent_of_channels_reflected": 53.5, "program's_estimate_of_the_k_sum's_error_in_the_conductance_percent": 0.9}, "LAK": {"specific_resistance_fOhm_m2": 0.973, "conductance_per_fOhm_m2": 0.5513, "perfect_crystal's_ballistic_conductance_per_fOhm_m2": 1.19, "percent_of_channels_reflected": 53.7, "program's_estimate_of_the_k_sum's_error_in_the_conductance_percent": 0.8}}, "clean_boundary's_specific_resistance_fOhm_m2": {"r²SCAN": 0.851, "PBEsol": 0.82, "LAK": 0.897}, "added_resistance_fOhm_m2": {"r²SCAN": 0.085, "PBEsol": 0.084, "LAK": 0.076}, "added_as_percent_of_the_clean": {"r²SCAN": 10, "PBEsol": 10, "LAK": 9}, "agreement": "All 3 methods with a value have it raise the resistance, by 9% to 10%.", "in_r²SCAN": {"guest's_neighbours_within_1.25_times_its_shortest_bonds_A": {"Mo": [2.4, 2.53, 2.54, 2.57, 2.72, 2.75, 2.75]}, "widening_over_the_clean_boundary_A": 0.16, "grains'_slide_from_the_start_A": 0.08, "largest_change_in_a_distance_under_3.5_A_from_the_start_A": 0.04, "guest's_Bader_charge_e": -0.8}, "notes_on_the_results": {"doubts": ["In r²SCAN and PBEsol and LAK this cell or the clean one lacks the second, refined self-consistent run, so their difference is less sure."]}}], "the_boundary": {"about": "In r²SCAN, for the clean boundary in the periodic bicrystal. A bond joins atoms within 3.8 Å. An atom is disturbed if its neighbours lie, as a root mean square, over a tenth of the shortest bond from their places in either grain.", "lattice_constants_A": [3.151, 3.151, 3.151], "energy_J_m2": 2.155, "excess_volume_A3_per_A2": 0.3, "repeat's_area_A2": 30.6, "the_boundary's_plane_is": "no mirror or glide plane", "disturbed_atoms_per_nm2": 32.7, "net_bonds_missing_per_nm2": 13.1, "shortest_distances_A": {"bicrystal": {"Mo–Mo": 2.55}, "bulk": {"Mo–Mo": 2.73}}}, "structure_at_1.63_guests_per_nm2": {"guest's_place_among_the_atoms_between_counted_from_0": 40, "repeat_in_the_plane_A": [[4.4559, 6.867, 0.0], [-4.4559, 6.867, 0.0]], "lower_crystal": {"fills_the_heights_below_A": 4.004, "vectors_A": [[-4.4559, 0.0, 0.0], [0.0, -6.867, 0.0], [2.2279, 2.1685, 0.5111]], "atoms_A": [["Mo", 1.113, 5.706, 7.326]]}, "atoms_between_A": [["Mo", -3.343, 6.428, 4.261], ["Mo", 1.114, 6.428, 4.26], ["Mo", -1.115, 8.599, 4.766], ["Mo", -1.115, 1.734, 4.765], ["Mo", 1.113, 10.768, 5.282], ["Mo", 1.113, 3.9, 5.283], ["Mo", -1.115, 6.072, 5.796], ["Mo", 3.341, 6.071, 5.793], ["Mo", 1.114, 8.237, 6.306], ["Mo", -3.344, 8.236, 6.305], ["Mo", -1.116, 3.539, 6.819], ["Mo", -1.114, 10.401, 6.82], ["Mo", 1.111, 5.706, 7.324], ["Mo", -3.342, 5.706, 7.327], ["Mo", 3.34, 7.871, 7.839], ["Mo", -1.114, 7.871, 7.842], ["Mo", 1.112, 3.174, 8.356], ["Mo", 1.113, 10.042, 8.357], ["Mo", 3.34, 5.344, 8.851], ["Mo", -1.115, 5.35, 8.854], ["Mo", 1.114, 7.515, 9.377], ["Mo", -3.342, 7.514, 9.379], ["Mo", -1.114, 9.669, 9.896], ["Mo", -1.117, 2.824, 9.9], ["Mo", 1.113, 4.98, 10.351], ["Mo", 1.11, 11.859, 10.365], ["Mo", -1.115, 7.156, 10.918], ["Mo", 3.341, 7.161, 10.918], ["Mo", 1.113, 2.433, 11.432], ["Mo", 1.11, 9.308, 11.436], ["Mo", -1.111, 11.492, 11.851], ["Mo", -1.113, 4.687, 11.891], ["Mo", 1.206, 6.812, 12.437], ["Mo", -3.427, 6.825, 12.444], ["Mo", -1.111, 2.072, 12.994], ["Mo", -1.106, 8.809, 13.03], ["Mo", 1.157, 4.259, 13.289], ["Mo", 1.066, 11.154, 13.297], ["Mo", 3.276, 6.504, 14.215], ["Mo", -1.113, 3.995, 14.718], ["Ru", -2.373, 6.407, 14.718], ["Mo", 0.025, 6.464, 14.719], ["Mo", 1.053, 1.892, 14.723], ["Mo", -1.11, 10.779, 14.73], ["Mo", 1.17, 8.751, 14.729], ["Mo", 1.162, 4.267, 16.138], ["Mo", 1.091, 11.145, 16.138], ["Mo", -1.093, 2.032, 16.375], ["Mo", -1.097, 8.802, 16.377], ["Mo", 1.231, 6.815, 16.986], ["Mo", -3.402, 6.824, 16.992], ["Mo", -1.091, 4.668, 17.524], ["Mo", -1.091, 11.503, 17.562], ["Mo", 1.131, 9.292, 17.985], ["Mo", 1.127, 2.422, 17.986], ["Mo", -1.099, 7.144, 18.481], ["Mo", 3.362, 7.156, 18.504], ["Mo", 1.13, 11.852, 19.058], ["Mo", 1.13, 4.979, 19.067], ["Mo", -1.098, 2.814, 19.509], ["Mo", -1.097, 9.66, 19.515], ["Mo", 1.132, 7.513, 20.045], ["Mo", -3.325, 7.513, 20.046], ["Mo", -1.098, 5.343, 20.559], ["Mo", 3.359, 5.336, 20.571], ["Mo", 1.13, 3.168, 21.059], ["Mo", 1.131, 10.035, 21.059], ["Mo", 3.358, 7.865, 21.571], ["Mo", -1.096, 7.861, 21.561], ["Mo", 1.13, 5.701, 22.097], ["Mo", -3.325, 5.701, 22.095], ["Mo", -1.098, 3.533, 22.592], ["Mo", -1.096, 10.393, 22.593], ["Mo", 1.131, 8.234, 23.112], ["Mo", -3.325, 8.234, 23.114], ["Mo", -1.097, 6.066, 23.624], ["Mo", 3.359, 6.065, 23.628], ["Mo", 1.131, 10.758, 24.133], ["Mo", 1.131, 3.89, 24.133]], "upper_crystal": {"fills_the_heights_above_A": 24.388, "vectors_A": [[4.4559, 0.0, 0.0], [0.0, 6.867, 0.0], [-2.2279, -2.1685, 0.5111]], "atoms_A": [["Mo", 1.131, 3.171, 21.066]]}}, "run_times": ["r²SCAN relaxation between two leads, in our DFT code (67 atoms): 13 s on one H200.", "r²SCAN relaxation of a bicrystal and its third vector, in our DFT code (109 atoms): 14 s on one H100.", "r²SCAN relaxation of a bicrystal and its third vector, in our DFT code (108 atoms): 139 s on 32 vCPUs (Intel Xeon).", "r²SCAN relaxation between two leads, in our DFT code (135 atoms): 19 s on one H100.", "r²SCAN transmission in our DFT code (195 atoms): 305 s on one H100.", "PBEsol transmission in our DFT code, 2 runs (97 to 195 atoms): 64 to 206 s each on one H100.", "LAK transmission in our DFT code (195 atoms): 399 s on one H100.", "r²SCAN transmission in our DFT code (97 atoms): 1,720 s on 32 vCPUs (Intel Xeon).", "LAK transmission in our DFT code (97 atoms): 2,414 s on 32 vCPUs (Intel Xeon)."]}